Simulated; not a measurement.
{"formula": "CaLa3Co2O8", "space_group": "Cm", "property": "altermagnetism and spin splitting", "method": {"name": "r²SCAN+U (U = 2.3 eV on Co)", "program": "dft", "known_error": "Its classing of a given order agreed with a second analysis for all 137 antiferromagnets in our tests, so it is as sure as the calculated order and structure."}, "notes": ["The remaining notes are on the crystal's structure and ground state.", "In our tests on oxides, the gap in r²SCAN with a U missed measured ones by 0.5 eV on average, and was about as often too wide as too narrow.", "r²SCAN+U can choose the wrong magnetic order, or give one to a crystal that really has none.", "With a U, an order of the d orbitals can distort a crystal far more than it really does."], "structure": {"cell": {"a": 12.599, "b": 5.347, "c": 5.493, "beta": 90.51}, "sites": [["Ca", "2a", 0, 0, 0], ["La", "2a", 0.2161, 0, 0.4985], ["La", "2a", 0.4979, 0, 0.4685], ["La", "2a", 0.7189, 0, 0.975], ["Co", "2a", 0.3629, 0, 0.9847], ["Co", "2a", 0.8639, 0, 0.4853], ["O", "2a", 0.0363, 0, 0.4276], ["O", "2a", 0.1846, 0, 0.9358], ["O", "2a", 0.5344, 0, 0.029], ["O", "2a", 0.6807, 0, 0.5301], ["O", "4b", 0.3464, 0.2541, 0.2421], ["O", "4b", 0.372, 0.2561, 0.7305]], "relaxed_in": "r²SCAN+U (U = 2.3 eV on Co)", "starting_structure": "a calculated one from the Materials Project"}, "values": {"is_altermagnet": false, "largest_spin_moment_within_a_sphere_μB": 2.41}, "ground_state": {"method": "r²SCAN+U", "program": "dft", "energy_above_hull_meV_per_atom": 11, "magnetic_order": "antiferromagnetic"}, "notes_on_the_results": {"notes": ["In the calculated order, spins are parallel out to 5.49 Å, and opposed in all of the Co1–Co2 pairs at 6.84 Å and in all of the Co1–Co1 pairs at 6.84 Å. An element's sites are numbered as they come in the structure. The real crystal's pattern can be another.", "It isn't an altermagnet, since a translation takes one spin's atoms to the other's, which makes the two spins' bands the same at every k-point. None of the orders that were searched is one.", "The remaining notes are on the crystal's structure and ground state.", "The crystal's relaxation began in space group Amm2 with 14 atoms in the primitive cell, and didn't keep that symmetry."]}}